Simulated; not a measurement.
{"subject": "A step of wet etching: the Ga–N bond of GaCl₂(H₂O)–NHGa(OH)₂(H₂O), attacked in water by HF₂⁻, with 3 further water molecules", "context": "The cluster is a free molecule that stands for one site of GaN, with no lattice to hold it. A metal starts with at most four neighbours here, fewer than it has in many solids, and so may react far more easily than its film. Its levels include its uptake of water, which is taken to be fast, so they aren't like for like with a nonmetal's. It can take up only the case's own few waters, which it shares with any second metal, so it may still have too few. The etchant is met in buffered and dilute HF. Clusters and etchants are crossed systematically, so this needn't be a workable etch, and one step's rate isn't a film's etch rate.", "cluster_smiles": "[OH][Ga]([OH])(<-[OH2])[NH:2][Ga:1](<-[OH2])([Cl])[Cl]", "etchant_smiles": "[F-:3].F", "numbered_atoms": "1 is the centre, 2 leaves it, and 3 or an atom like it attacks. Protons on N, O, S and halogens are free to move, so the names are of the starting forms.", "total_charge": -1, "method": {"search": "A learned potential (OrbMol-v2), with a correction for the solvent that we fitted to DFT, searched at random for the complexes, intermediates and saddles, with protons passing directly or by way of the other molecules. It kept only paths on which the named etchant breaks the named bond, though a water may bind the centre too, and which leave the cluster's other bonds whole. So an attack by another of the molecules, on another bond or on a capping group may be faster. It also left out structures with a further bridge to a metal, which can be much lower. Most of that search ran on a quicker network that we taught to copy the potential, which then refined the lowest. A second search tried more of the waters on each metal, and other ways of sharing them and their protons, at the minima and saddles of the likelier paths, and a third did so again at those that then seemed to decide the barrier. DFT converged those that seemed clearly lower, and ωB97M-V chose among them. B3LYP-D4 binds each of a metal's ligands about 10 kJ/mol more weakly than ωB97M-V. That, and its liking for H₃O⁺, were then allowed for in choosing those forms, the paths and the side wells. All structures are closed shells, so no path by way of radicals, or of the solid's own electrons and holes, was searched.", "structures_and_vibrations": "B3LYP-D4 in PySCF, in a C-PCM continuum of water with SMD's radii (but at least 2 Å for metals), then converged the lowest candidates, followed each saddle downhill to both its ends by relaxations in short steps, and gave the vibrations, by differences of its forces. Its basis is def2-SVP on H to F, and def2-TZVP on heavier atoms without the main groups' f functions, with diffuse functions on N, chalcogens and halogens. Every structure, vibration and energy here is from DFT or beyond. ", "energies": "Final energies are single points by PySCF, in the def2-TZVPD basis with density fitting, in SMD's continuum of water at 25 °C, with SMD18's radii for Br and I and at least 2 Å for each metal. Elements past Kr have def2's scalar-relativistic core potentials, and there is no other relativity, no spin–orbit coupling and no counterpoise correction. The second continuum is C-PCM, with 1.2 times the van der Waals radii (1.32 Å for H, and at least 2.4 Å for metals) and no surface tensions. The values in a vacuum are on the same structures. There most ions with two or more negative charges don't bind their last electrons, which only the basis holds in. CCSD(T) is a composite estimate of its basis limit in a vacuum, with ωB97M-V's solvation energy added: Hartree–Fock in quadruple zeta, MP2's correlation extrapolated from triple and quadruple zeta (both by PySCF), and Psi4's DLPNO-CCSD(T) less its local MP2 in triple zeta, with its normal cut-offs, but for a tight one on pairs and looser ones on triples. The bases are jun-cc-pV(n+d)Z for H, B to F and Al to Cl, cc-pwCVnZ for the d block, and aug-cc-pwCVnZ less its highest diffuse shell for the heavier p block, with core potentials from Cu on. The d block's outer cores and the heavier p block's d shells are correlated, and other cores are frozen. On 14 small reactions of ours, the local approximation was 0.014 eV (0.6% of their mean size) from canonical CCSD(T) on average, and at most 0.04 eV (3%), and bound every complex a little too weakly.", "charges_and_bond_orders": "Charges, Wiberg's bond orders (both in intrinsic atomic orbitals) and frontier levels are ωB97M-V's in SMD. Atoms are numbered by their lines in that point's own structure, and angles are in degrees.", "free_energies": "A free energy adds to each method's energy the zero-point and thermal terms of a rigid rotor and harmonic oscillator, with Grimme's free-rotor entropy for soft modes, at 1 mol/L. Each state is the lowest arrangement that was found for it, with no symmetry number or entropy of conformers, so values are for one bond. Changes of conformer and of hydrogen bonds, the moves of protons away from an intermediate's centre or within the reactants' and products' complexes, and a metal's uptake of water are all taken to be fast.", "barriers_and_rates": "The barrier is the largest rise in free energy along the path, from the separate reactants, their complex, or any intermediate that is reached before that rise's top. B3LYP-D4, with estimated thermal terms, judges which minima off the path are so reached. But where such a minimum seemed deep enough to raise the barrier, and its way in lay within about 30 kJ/mol of that top, ωB97M-V at 25 °C settles it for all methods. Every method's barrier is along the path that is lowest by ωB97M-V, which needn't be its own lowest. Rates are Eyring's, with no tunnelling or recrossing. The continuum is that of pure water at 25 °C at every temperature, which is a rough stand-in for a hot or concentrated bath, and its own entropy is counted in the energy. Bringing molecules together costs a gas's entropy here, so a barrier from the separate reactants probably grows too fast with temperature, by roughly 15 kJ/mol in 100 K, and these rates give no reliable activation energy."}, "known_errors": "These calculations missed their check against measurements, in every method. On 31 measured rates of molecules in water, ωB97M-V's barriers are 13 kJ/mol (17%) off on average, which is over a hundredfold in rate. It orders 49 of 53 clearly different pairs of molecules' rates rightly, but its differences are about as far off as the measured ones are large. Against 19 etch rates of Si, Ge and their compounds, each taken as one site's barrier, it's 27 kJ/mol (30%) off, and orders only 16 of 21 clear pairs rightly, so it doesn't predict selectivities. Its 22 activation energies are 30 kJ/mol (51%) too low on average. No molecule tested an oxidation, fluoride's attack on Si, or any bond of Si or Ge but Si–O, and nothing tested HfO₂, ZrO₂, a low-k film or any III–V compound but AlN. For metals, ωB97M-V's barriers are 15 kJ/mol (29%) too low on average for eight exchanges on dissolved Al and Ga. Against nine etch rates of metals' oxides they are 44 (54%) too low, and order only 8 of 14 clear pairs rightly. In our own tests, three new searches in place of the one, with an earlier and less thorough way of following them up, moved 102 barriers by 4 kJ/mol (6%) on average, 13 of them by over 10, and by at most 26. Converging and vibrating the structures again in a triple-zeta basis on every atom moved 21 smaller cases' barriers by 1.2 kJ/mol (1.4%) on average, and by at most 4. The forces leave out the grid's response. Adding it, on a finer grid, moved 34 structures' free energies by 0.3 kJ/mol on average (0.4% of a typical barrier), and by at most 3.", "separate_reactants": {"about": "The zero of every level is the cluster alone at 1 mol/L, and the etchant together with its waters at 1 mol/L, each in the continuum. The cluster's form has NH₂(Ga)(Ga) and OH(Ga) in place of the named form's NH(Ga)(Ga) and OH₂(Ga), since none was found that is clearly lower by ωB97M-V. Its metal has taken up no more water there, so the other levels include any that it then binds. The etchant's waters are arranged as in a further search, for forms with fewer hydrogen bonds, whose softer vibrations lower the free energy. ", "cluster": {"centre": "Ga6", "centre's_charge": 1.06, "centre's_neighbours": [{"atoms": "Ga6–N5", "group": "NH₂(Ga), which leaves", "length_ang": 1.967, "bond_order": 0.54, "charge": -0.95, "hydrogen_bonds_accepted": 0}, {"atoms": "Ga6–O7", "group": "OH", "length_ang": 1.862, "bond_order": 0.61, "charge": -0.86, "hydrogen_bonds_accepted": 1, "angle_from_the_leaving_atom": 102}, {"atoms": "Ga6–Cl8", "group": "Cl", "length_ang": 2.211, "bond_order": 0.84, "charge": -0.42, "hydrogen_bonds_accepted": 0, "angle_from_the_leaving_atom": 110}, {"atoms": "Ga6–Cl9", "group": "Cl", "length_ang": 2.213, "bond_order": 0.82, "charge": -0.42, "hydrogen_bonds_accepted": 0, "angle_from_the_leaving_atom": 109}], "highest_filled_eV": -10.791, "lowest_empty_eV": 0.265}, "etchant_with_its_waters": {"molecules": "HF₂⁻ + 3 H₂O", "highest_filled_eV": -11.33, "imaginary_modes_counted_as_real_per_cm": ["52i"]}}, "mechanism": "binding first: the metal takes a new group, beside its waters or in place of one, and the bond breaks afterwards", "lowest_path_found": [{"point": "the reactants' complex", "molecules": "Ga₂H₈NO₄Cl₂⁺ + 2 F⁻ + 3 H₂O", "free_energy_at_25_C_kJ_per_mol": {"ωB97M-V": 10.3, "PBE0-D3(BJ)": -1.5, "r²SCAN-D4": -8.4, "LC-ωPBE-D3(BJ)": 10.4, "ωB97M-V in C-PCM": 3.6}, "energy_without_thermal_terms_by_ωB97M-V_kJ_per_mol": -73.8, "centre": "Ga6", "centre's_charge": 1.07, "centre's_neighbours": [{"atoms": "Ga6–N5", "group": "NH₂(Ga), which leaves", "length_ang": 1.955, "bond_order": 0.55, "charge": -0.95, "hydrogen_bonds_accepted": 0}, {"atoms": "Ga6–O7", "group": "OH₂", "length_ang": 1.864, "bond_order": 0.58, "charge": -0.79, "hydrogen_bonds_accepted": 0, "angle_from_the_leaving_atom": 112}, {"atoms": "Ga6–Cl8", "group": "Cl", "length_ang": 2.216, "bond_order": 0.81, "charge": -0.41, "hydrogen_bonds_accepted": 1, "angle_from_the_leaving_atom": 110}, {"atoms": "Ga6–Cl9", "group": "Cl", "length_ang": 2.217, "bond_order": 0.83, "charge": -0.43, "hydrogen_bonds_accepted": 0, "angle_from_the_leaving_atom": 108}]}, {"point": "saddle 1", "what": "Between the two ends of its descents, Ga6–F10 forms.", "unstable_mode_per_cm": "75i", "that_mode_mostly_changes": ["Ga6–F10"], "free_energy_at_25_C_kJ_per_mol": {"ωB97M-V": 26.9, "PBE0-D3(BJ)": 26.9, "r²SCAN-D4": 13.8, "LC-ωPBE-D3(BJ)": 36.2, "ωB97M-V in C-PCM": 18.9}, "energy_without_thermal_terms_by_ωB97M-V_kJ_per_mol": -60.6, "centre": "Ga6", "centre's_charge": 1.03, "centre's_neighbours": [{"atoms": "Ga6–N5", "group": "NH₂(Ga), which leaves", "length_ang": 1.96, "bond_order": 0.54, "charge": -0.94, "hydrogen_bonds_accepted": 0}, {"atoms": "Ga6–O7", "group": "OH", "length_ang": 1.863, "bond_order": 0.61, "charge": -0.86, "hydrogen_bonds_accepted": 1, "angle_from_the_leaving_atom": 110}, {"atoms": "Ga6–Cl8", "group": "Cl", "length_ang": 2.21, "bond_order": 0.84, "charge": -0.41, "hydrogen_bonds_accepted": 0, "angle_from_the_leaving_atom": 118}, {"atoms": "Ga6–Cl9", "group": "Cl", "length_ang": 2.28, "bond_order": 0.72, "charge": -0.46, "hydrogen_bonds_accepted": 1, "angle_from_the_leaving_atom": 102}, {"atoms": "Ga6–F10", "group": "F", "length_ang": 2.67, "bond_order": 0.11, "charge": -0.6, "hydrogen_bonds_accepted": 2, "angle_from_the_leaving_atom": 72}]}, {"point": "intermediate 1", "what": "an intermediate with the bond whole, and a new group other than water on the metal", "molecules": "Ga₂H₈NO₄Cl₂F + F⁻ + 3 H₂O", "free_energy_at_25_C_kJ_per_mol": {"ωB97M-V": -0.2, "PBE0-D3(BJ)": 0.6, "r²SCAN-D4": -14.1, "LC-ωPBE-D3(BJ)": 11.3, "ωB97M-V in C-PCM": -14.3}, "energy_without_thermal_terms_by_ωB97M-V_kJ_per_mol": -97.2, "centre": "Ga6", "centre's_charge": 1.08, "centre's_neighbours": [{"atoms": "Ga6–N5", "group": "NH₂(Ga), which leaves", "length_ang": 1.983, "bond_order": 0.52, "charge": -0.94, "hydrogen_bonds_accepted": 0}, {"atoms": "Ga6–O7", "group": "OH₂", "length_ang": 2.071, "bond_order": 0.36, "charge": -0.73, "hydrogen_bonds_accepted": 0, "angle_from_the_leaving_atom": 89}, {"atoms": "Ga6–Cl8", "group": "Cl", "length_ang": 2.404, "bond_order": 0.59, "charge": -0.53, "hydrogen_bonds_accepted": 1, "angle_from_the_leaving_atom": 90}, {"atoms": "Ga6–Cl9", "group": "Cl", "length_ang": 2.241, "bond_order": 0.8, "charge": -0.45, "hydrogen_bonds_accepted": 0, "angle_from_the_leaving_atom": 116}, {"atoms": "Ga6–F10", "group": "F", "length_ang": 1.852, "bond_order": 0.51, "charge": -0.61, "hydrogen_bonds_accepted": 1, "angle_from_the_leaving_atom": 125}]}, {"point": "saddle 2", "what": "Between the two ends of its descents, Ga6–F11 forms, H23 moves from F11 to O12 and H24 moves from O12 to O1.", "unstable_mode_per_cm": "80i", "that_mode_mostly_changes": ["Ga6–F11"], "free_energy_at_25_C_kJ_per_mol": {"ωB97M-V": 14.3, "PBE0-D3(BJ)": 13.8, "r²SCAN-D4": 0.6, "LC-ωPBE-D3(BJ)": 25.1, "ωB97M-V in C-PCM": -4.0}, "energy_without_thermal_terms_by_ωB97M-V_kJ_per_mol": -72.7, "centre": "Ga6", "centre's_charge": 1.06, "centre's_neighbours": [{"atoms": "Ga6–N5", "group": "NH₂(Ga), which leaves", "length_ang": 1.949, "bond_order": 0.56, "charge": -0.94, "hydrogen_bonds_accepted": 0}, {"atoms": "Ga6–Cl8", "group": "Cl", "length_ang": 2.218, "bond_order": 0.81, "charge": -0.41, "hydrogen_bonds_accepted": 1, "angle_from_the_leaving_atom": 125}, {"atoms": "Ga6–Cl9", "group": "Cl", "length_ang": 2.217, "bond_order": 0.83, "charge": -0.43, "hydrogen_bonds_accepted": 0, "angle_from_the_leaving_atom": 113}, {"atoms": "Ga6–F10", "group": "F", "length_ang": 1.866, "bond_order": 0.48, "charge": -0.63, "hydrogen_bonds_accepted": 1, "angle_from_the_leaving_atom": 99}, {"atoms": "Ga6–F11", "group": "FH", "length_ang": 2.596, "bond_order": 0.12, "charge": -0.58, "hydrogen_bonds_accepted": 0, "angle_from_the_leaving_atom": 75}], "other_changing_bonds": [{"atoms": "F11–H23", "length_ang": 1.078, "bond_order": 0.47}, {"atoms": "O12–H23", "length_ang": 1.29, "bond_order": 0.35}]}, {"point": "intermediate 2", "what": "an intermediate with the bond whole, and a new group other than water on the metal", "molecules": "Ga₂H₆NO₃Cl₂F₂⁻ + 4 H₂O", "free_energy_at_25_C_kJ_per_mol": {"ωB97M-V": -10.6, "PBE0-D3(BJ)": -8.4, "r²SCAN-D4": -24.5, "LC-ωPBE-D3(BJ)": 3.8, "ωB97M-V in C-PCM": -27.4}, "energy_without_thermal_terms_by_ωB97M-V_kJ_per_mol": -107.3, "centre": "Ga6", "centre's_charge": 1.07, "centre's_neighbours": [{"atoms": "Ga6–N5", "group": "NH₂(Ga), which leaves", "length_ang": 2.007, "bond_order": 0.49, "charge": -0.94, "hydrogen_bonds_accepted": 0}, {"atoms": "Ga6–Cl8", "group": "Cl", "length_ang": 2.297, "bond_order": 0.71, "charge": -0.46, "hydrogen_bonds_accepted": 1, "angle_from_the_leaving_atom": 135}, {"atoms": "Ga6–Cl9", "group": "Cl", "length_ang": 2.26, "bond_order": 0.77, "charge": -0.47, "hydrogen_bonds_accepted": 0, "angle_from_the_leaving_atom": 112}, {"atoms": "Ga6–F10", "group": "F", "length_ang": 1.929, "bond_order": 0.42, "charge": -0.64, "hydrogen_bonds_accepted": 1, "angle_from_the_leaving_atom": 87}, {"atoms": "Ga6–F11", "group": "F", "length_ang": 1.937, "bond_order": 0.41, "charge": -0.65, "hydrogen_bonds_accepted": 1, "angle_from_the_leaving_atom": 87}]}, {"point": "saddle 3", "what": "Between the two ends of its descents, Ga6–N5 breaks.", "unstable_mode_per_cm": "52i", "that_mode_mostly_changes": ["N5–Ga6"], "free_energy_at_25_C_kJ_per_mol": {"ωB97M-V": 40.8, "PBE0-D3(BJ)": 44.2, "r²SCAN-D4": 31.5, "LC-ωPBE-D3(BJ)": 57.5, "ωB97M-V in C-PCM": 15.5}, "energy_without_thermal_terms_by_ωB97M-V_kJ_per_mol": -40.5, "centre": "Ga6", "centre's_charge": 1.12, "centre's_neighbours": [{"atoms": "Ga6–N5", "group": "NH₂(Ga), which leaves", "length_ang": 3.281, "bond_order": 0.07, "charge": -1.01, "hydrogen_bonds_accepted": 0}, {"atoms": "Ga6–Cl8", "group": "Cl", "length_ang": 2.194, "bond_order": 0.83, "charge": -0.42, "hydrogen_bonds_accepted": 0, "angle_from_the_leaving_atom": 75}, {"atoms": "Ga6–Cl9", "group": "Cl", "length_ang": 2.221, "bond_order": 0.81, "charge": -0.44, "hydrogen_bonds_accepted": 0, "angle_from_the_leaving_atom": 175}, {"atoms": "Ga6–F10", "group": "F", "length_ang": 1.823, "bond_order": 0.53, "charge": -0.6, "hydrogen_bonds_accepted": 1, "angle_from_the_leaving_atom": 76}, {"atoms": "Ga6–F11", "group": "F", "length_ang": 1.823, "bond_order": 0.53, "charge": -0.6, "hydrogen_bonds_accepted": 1, "angle_from_the_leaving_atom": 71}]}, {"point": "the products' complex", "molecules": "GaH₇NO₃F + GaHOCl₂F⁻ + 3 H₂O", "free_energy_at_25_C_kJ_per_mol": {"ωB97M-V": -33.4, "PBE0-D3(BJ)": -21.0, "r²SCAN-D4": -42.2, "LC-ωPBE-D3(BJ)": -17.3, "ωB97M-V in C-PCM": -46.7}, "energy_without_thermal_terms_by_ωB97M-V_kJ_per_mol": -118.2, "centre": "Ga6", "centre's_charge": 1.09, "centre's_neighbours": [{"atoms": "Ga6–N5", "group": "NH₃(Ga), which leaves", "length_ang": 3.965, "bond_order": 0, "charge": -0.77, "hydrogen_bonds_accepted": 0}, {"atoms": "Ga6–O7", "group": "OH", "length_ang": 1.837, "bond_order": 0.66, "charge": -0.89, "hydrogen_bonds_accepted": 1}, {"atoms": "Ga6–Cl8", "group": "Cl", "length_ang": 2.209, "bond_order": 0.83, "charge": -0.42, "hydrogen_bonds_accepted": 0}, {"atoms": "Ga6–Cl9", "group": "Cl", "length_ang": 2.205, "bond_order": 0.82, "charge": -0.43, "hydrogen_bonds_accepted": 0}, {"atoms": "Ga6–F10", "group": "F", "length_ang": 1.853, "bond_order": 0.49, "charge": -0.61, "hydrogen_bonds_accepted": 2}]}], "barrier": {"at_25_C_kJ_per_mol": {"ωB97M-V": 51.4, "PBE0-D3(BJ)": 52.6, "r²SCAN-D4": 55.9, "LC-ωPBE-D3(BJ)": 57.5, "ωB97M-V in C-PCM": 42.9}, "range_over_the_methods_kJ_per_mol": 14.6, "that_range_as_percent_of_ωB97M-V's_barrier": 28, "by_ωB97M-V_it_runs": "from intermediate 2 to saddle 3", "its_parts_by_ωB97M-V_kJ_per_mol": {"energy_in_a_vacuum": 14.9, "the_continuum": 51.9, "zero_point_energy": -9.6, "thermal_enthalpy": 3.1, "minus_T_times_entropy": -9.0}, "the_same_rise_by_the_structures'_B3LYP-D4_kJ_per_mol": 57.8}, "rates": [{"celsius": 25, "barrier_by_ωB97M-V_kJ_per_mol": 51.4, "log10_of_the_rate_per_second_with_1_mol_per_L_of_etchant": {"ωB97M-V": 3.8, "PBE0-D3(BJ)": 3.6, "r²SCAN-D4": 3.0, "LC-ωPBE-D3(BJ)": 2.7, "ωB97M-V in C-PCM": 5.3}}, {"celsius": 80, "barrier_by_ωB97M-V_kJ_per_mol": 53.3, "log10_of_the_rate_per_second_with_1_mol_per_L_of_etchant": {"ωB97M-V": 5.0, "PBE0-D3(BJ)": 4.5, "r²SCAN-D4": 4.8, "LC-ωPBE-D3(BJ)": 2.5, "ωB97M-V in C-PCM": 6.7}}], "another_path": {"mechanism": "binding first: the metal takes a new group, beside its waters or in place of one, and the bond breaks afterwards", "points": ["the reactants' complex", "saddle 1", "intermediate 1", {"point": "saddle 4", "what": "Between the two ends of its descents, Ga6–N5 breaks.", "unstable_mode_per_cm": "65i", "that_mode_mostly_changes": ["N5–Ga6"], "free_energy_at_25_C_kJ_per_mol": {"ωB97M-V": 48.8, "PBE0-D3(BJ)": 48.6, "r²SCAN-D4": 34.6, "LC-ωPBE-D3(BJ)": 62.3, "ωB97M-V in C-PCM": 24.0}, "energy_without_thermal_terms_by_ωB97M-V_kJ_per_mol": -36.6, "centre": "Ga6", "centre's_charge": 1.09, "centre's_neighbours": [{"atoms": "Ga6–N5", "group": "NH₂(Ga), which leaves", "length_ang": 3.24, "bond_order": 0.07, "charge": -0.99, "hydrogen_bonds_accepted": 0}, {"atoms": "Ga6–O7", "group": "OH", "length_ang": 1.852, "bond_order": 0.62, "charge": -0.86, "hydrogen_bonds_accepted": 1, "angle_from_the_leaving_atom": 72}, {"atoms": "Ga6–Cl8", "group": "Cl", "length_ang": 2.241, "bond_order": 0.78, "charge": -0.46, "hydrogen_bonds_accepted": 0, "angle_from_the_leaving_atom": 174}, {"atoms": "Ga6–Cl9", "group": "Cl", "length_ang": 2.206, "bond_order": 0.82, "charge": -0.43, "hydrogen_bonds_accepted": 0, "angle_from_the_leaving_atom": 78}, {"atoms": "Ga6–F10", "group": "F", "length_ang": 1.842, "bond_order": 0.51, "charge": -0.6, "hydrogen_bonds_accepted": 1, "angle_from_the_leaving_atom": 74}]}, "the products' complex"], "barrier_at_25_C_kJ_per_mol": {"ωB97M-V": 59.4, "PBE0-D3(BJ)": 57.0, "r²SCAN-D4": 59.0, "LC-ωPBE-D3(BJ)": 62.3, "ωB97M-V in C-PCM": 51.4}}, "net_reaction": {"about": "That bond's reaction with the neutral reagent, between separate molecules in the continuum with no explicit water, each at 1 mol/L but for water, which is pure. The form of [OH][Ga]([OH])(<-[OH2])[NH][Ga](<-[OH2])([Cl])[Cl] that is used has NH₂(Ga)(Ga) and OH(Ga) in place of the named form's NH(Ga)(Ga) and OH₂(Ga), since none was found that is clearly lower by ωB97M-V. The form of [NH2][Ga]([OH])([OH])<-[OH2] that is used has NH₃(Ga) and OH(Ga) in place of the named form's NH₂(Ga) and OH₂(Ga), since none was found that is clearly lower by ωB97M-V. Against eight measured equilibria, ωB97M-V's net reactions are 28 kJ/mol (109%) too favourable for the four in which HF replaces a borate's OH, and 6 (47%) off on average for the rest. Against the NBS tables (Wagman et al., J. Phys. Chem. Ref. Data 11, Suppl. 2, 1982), ωB97M-V in SMD hydrates a lone HF 14 kJ/mol (43%) too weakly, and a water 4 kJ/mol (16%) too strongly, which by itself makes the side with HF too high.", "smiles": "F + [OH][Ga]([OH])(<-[OH2])[NH][Ga](<-[OH2])([Cl])[Cl] >> [NH2][Ga]([OH])([OH])<-[OH2] + [OH2]->[Ga]([F])([Cl])[Cl]", "free_energy_at_25_C_kJ_per_mol": {"ωB97M-V": -36.0, "PBE0-D3(BJ)": -27.5, "r²SCAN-D4": -35.8, "LC-ωPBE-D3(BJ)": -31.9, "CCSD(T)": -33.9, "ωB97M-V in C-PCM": -27.8}, "energy_without_thermal_terms_by_ωB97M-V_kJ_per_mol": -17.2}, "starts_in_the_search": 10620, "series": ["MCl₂(H₂O)–NHM(OH)₂(H₂O), in which what changes is the element M", "GaCl₂(H₂O)–NHGa(OH)₂(H₂O) with each etchant"], "structures_ang": {"the separate cluster": ["O -0.806 2.817 0.731", "Ga -0.280 1.371 -0.249", "O -0.263 1.582 -2.064", "O 1.573 0.936 0.286", "N -1.221 -0.248 0.352", "Ga -0.305 -1.973 0.116", "O 1.441 -1.564 0.618", "Cl -1.197 -3.506 1.437", "Cl -0.451 -2.572 -2.010", "H -0.575 3.653 0.298", "H -0.007 0.766 -2.522", "H -2.130 -0.288 -0.125", "H 1.878 1.396 1.087", "H -1.442 -0.135 1.349", "H 2.116 -2.152 0.248", "H 1.670 -0.081 0.448"], "the reactants' complex": ["O 1.571 -0.295 0.230", "Ga 0.678 -0.280 -1.465", "O 1.770 0.690 -2.590", "O 1.603 3.132 -1.174", "N -0.953 0.808 -1.349", "Ga -2.009 1.011 0.283", "O -0.942 1.280 1.788", "Cl -3.282 -0.778 0.584", "Cl -3.302 2.795 0.035", "F -0.757 -0.381 3.435", "F 1.434 1.952 1.248", "O 0.205 -2.001 -1.906", "O 0.687 -2.023 1.931", "O -1.032 -3.232 0.163", "H 1.572 0.631 0.683", "H 2.669 0.330 -2.633", "H 1.743 2.345 -1.743", "H 1.536 2.753 -0.266", "H -1.593 0.484 -2.085", "H -0.005 1.606 1.581", "H -0.866 0.448 2.608", "H -0.671 1.754 -1.636", "H 0.961 -2.523 -2.216", "H -0.592 -2.825 -0.630", "H 1.231 -0.980 0.911", "H 0.042 -2.527 1.375", "H 0.133 -1.482 2.548", "H -1.830 -2.690 0.291"], "saddle 1": ["O 1.084 2.694 0.902", "Ga 0.856 0.873 0.766", "O -0.960 0.482 1.307", "O 2.049 -0.134 1.735", "N 0.979 0.273 -1.100", "Ga -0.690 0.264 -2.126", "O -2.148 0.284 -0.967", "Cl -0.804 -1.067 -3.886", "Cl -0.720 2.355 -3.036", "F -0.495 -2.077 -0.857", "F -2.421 -2.803 0.154", "O 2.017 3.558 -1.534", "O 1.120 -2.670 1.264", "O -1.266 -1.845 2.438", "H 0.248 3.153 1.078", "H -1.074 -0.404 1.800", "H 2.088 0.127 2.668", "H 1.676 0.853 -1.580", "H 1.345 -0.685 -1.098", "H -2.753 1.013 -1.173", "H -1.550 0.421 0.474", "H -1.516 -2.448 -0.353", "H 1.292 3.271 -2.116", "H 1.704 3.288 -0.635", "H 0.623 -2.491 0.434", "H 1.555 -1.808 1.472", "H -0.387 -2.235 2.213", "H -1.855 -2.242 1.758"], "intermediate 1": ["O 1.674 -0.843 0.224", "Ga 0.563 -0.414 -1.270", "O 1.462 0.866 -2.251", "O 0.670 3.244 -1.217", "N -1.133 0.424 -0.777", "Ga -1.548 0.838 1.117", "O 0.085 2.110 1.166", "Cl -3.253 -0.857 1.134", "Cl -2.938 2.560 1.475", "F -0.756 0.036 2.587", "F 2.347 1.041 1.556", "O 0.094 -2.024 -2.044", "O 0.353 -2.363 1.908", "O -1.386 -3.234 -0.053", "H 2.006 -0.014 0.809", "H 2.412 0.690 -2.327", "H 1.057 2.431 -1.639", "H 1.400 3.878 -1.158", "H -1.896 -0.149 -1.148", "H 0.246 2.610 0.321", "H 0.976 1.678 1.378", "H -1.176 1.312 -1.289", "H 0.864 -2.563 -2.280", "H -0.890 -2.846 -0.816", "H 1.232 -1.485 0.866", "H -0.131 -1.592 2.274", "H -0.280 -2.776 1.270", "H -2.052 -2.558 0.183"], "saddle 2": ["O 1.223 0.548 0.911", "Ga -0.260 -0.545 1.118", "O 0.338 -2.241 1.611", "O -1.569 0.147 2.242", "N -1.181 -0.864 -0.603", "Ga -1.286 0.434 -2.053", "O 0.318 3.221 0.650", "Cl 0.218 2.009 -2.469", "Cl -2.176 -0.412 -3.899", "F -2.688 1.474 -1.394", "F 0.739 -1.082 -2.638", "O 2.460 -0.641 -1.072", "O -2.289 2.499 1.095", "O 2.531 -2.982 0.255", "H 0.966 1.493 0.836", "H 0.475 -2.314 2.568", "H -1.234 0.284 3.141", "H 2.615 -1.516 -0.620", "H -0.767 -1.711 -1.005", "H 0.366 3.207 -0.321", "H -0.637 3.029 0.838", "H -2.151 -1.109 -0.372", "H 1.532 -0.873 -1.938", "H 2.039 -0.076 -0.348", "H -2.078 1.660 1.582", "H -2.506 2.190 0.189", "H 3.265 -3.082 0.880", "H 1.738 -2.748 0.816"], "intermediate 2": ["O 1.137 0.531 0.949", "Ga -0.388 -0.633 1.164", "O 0.324 -2.244 1.726", "O -1.560 0.218 2.304", "N -1.260 -0.916 -0.548", "Ga -0.979 0.263 -2.148", "O 0.439 3.001 0.489", "Cl 0.302 2.114 -2.609", "Cl -2.195 -0.430 -3.923", "F -2.364 1.402 -1.439", "F 0.552 -0.848 -2.564", "O 2.576 -0.504 -0.920", "O -2.189 2.523 0.963", "O 2.602 -2.897 0.429", "H 0.907 1.507 0.784", "H 0.512 -2.246 2.677", "H -1.173 0.371 3.180", "H 2.680 -1.399 -0.511", "H -1.022 -1.866 -0.850", "H 0.452 2.977 -0.487", "H -0.530 2.935 0.710", "H -2.269 -0.921 -0.368", "H 1.867 -0.629 -1.603", "H 1.757 0.205 0.203", "H -2.030 1.731 1.532", "H -2.317 2.137 0.062", "H 1.753 -2.711 0.914", "H 2.417 -3.674 -0.119"], "saddle 3": ["O 1.226 0.020 1.030", "Ga -0.667 -0.476 1.272", "O -0.371 -2.227 1.847", "O -1.217 0.660 2.645", "N -1.582 -0.146 -0.320", "Ga -0.469 0.732 -3.279", "O 1.201 2.522 0.245", "Cl -2.647 0.583 -3.502", "Cl 0.457 1.208 -5.240", "F 0.059 2.097 -2.192", "F 0.320 -0.838 -2.789", "O 2.174 -1.463 -0.906", "O -0.778 3.222 1.996", "O 1.141 -3.723 0.225", "H 1.651 -0.525 0.288", "H -1.205 -2.686 2.025", "H -0.765 0.469 3.480", "H 1.874 -2.343 -0.564", "H -1.843 -0.981 -0.844", "H 0.792 2.419 -0.640", "H 0.477 2.869 0.825", "H -2.417 0.430 -0.221", "H 1.547 -1.247 -1.628", "H 1.289 0.988 0.741", "H -0.993 2.284 2.264", "H -1.591 3.568 1.599", "H 1.769 -4.210 0.778", "H 0.571 -3.207 0.864"], "the products' complex": ["O -0.467 -2.922 -1.698", "Ga 1.210 0.277 -0.117", "O 2.539 -0.426 -1.208", "O -0.121 -0.266 -1.712", "N 0.507 2.149 -0.411", "Ga -3.087 0.676 0.385", "O -2.428 -1.002 0.736", "Cl -5.260 0.767 -0.004", "Cl -2.453 2.032 2.004", "F -2.274 1.292 -1.163", "F 2.481 0.983 1.172", "O 0.321 -0.765 1.135", "O 1.449 3.080 2.405", "O 0.889 -3.320 0.635", "H 0.061 -3.174 -0.896", "H 3.397 -0.301 -0.780", "H -1.004 0.150 -1.621", "H -0.271 -1.252 -1.748", "H 1.050 2.633 -1.132", "H -0.475 2.160 -0.709", "H -2.581 -1.611 -0.004", "H 0.588 2.702 0.453", "H -0.643 -0.841 0.950", "H 1.844 -3.407 0.497", "H -0.031 -3.365 -2.442", "H 1.928 2.301 2.030", "H 2.084 3.809 2.363", "H 0.747 -2.358 0.881"], "saddle 4": ["O -0.019 -0.013 1.326", "Ga 1.434 -0.084 0.043", "O 2.028 1.636 -0.241", "O 0.138 3.162 -1.494", "N 2.322 -1.651 0.487", "Ga -0.154 -3.739 0.424", "O -0.465 -2.510 1.774", "Cl -1.999 -5.002 0.282", "Cl 1.561 -5.094 0.717", "F -0.079 -2.973 -1.250", "F -1.346 1.009 -2.119", "O 0.537 -0.449 -1.632", "O -2.107 1.206 0.397", "O -1.338 3.861 0.687", "H -0.857 0.467 0.994", "H 2.451 2.018 0.542", "H 0.870 2.676 -1.039", "H -0.445 2.433 -1.817", "H 3.089 -1.910 -0.133", "H -1.308 -2.689 2.219", "H 0.235 -1.392 -1.615", "H 2.670 -1.689 1.445", "H -0.289 0.162 -1.865", "H -0.791 3.721 -0.131", "H -0.273 -0.975 1.544", "H -1.956 2.161 0.587", "H -1.919 1.124 -0.575", "H -1.991 4.534 0.445"]}, "run_times": ["search by a learned potential (OrbMol-v2) plus a model of solvation (28 atoms): 695 s on 32 vCPUs (Intel Xeon).", "convergence of saddles, with the descents to their ends, by B3LYP-D4 in C-PCM water, in PySCF, 6 runs (28 atoms): 730 to 2,990 s each on 16 vCPUs (AMD EPYC, Intel Xeon).", "relaxation of the lowest candidates by B3LYP-D4 in C-PCM water, in PySCF, 6 runs (28 atoms): 115 to 1,213 s each on 16 vCPUs (AMD EPYC, Intel Xeon).", "search by a learned potential (OrbMol-v2) plus a model of solvation, 10 runs (11 to 28 atoms): 32 to 1,771 s each on 16 vCPUs (AMD EPYC, Intel Xeon).", "vibrations by B3LYP-D4 in C-PCM water, in PySCF, 9 runs (28 atoms): 766 to 1,268 s each on 32 vCPUs (AMD EPYC, Intel Xeon).", "def2-TZVPD single points in PySCF, in four functionals in SMD water, and in ωB97M-V also in C-PCM and a vacuum, 11 runs (28 atoms): 891 to 1,228 s each on 8 vCPUs (AMD EPYC, Intel Xeon).", "relaxation of the lowest candidates by B3LYP-D4 in C-PCM water, in PySCF (16 atoms): 287 s on 8 vCPUs (AMD EPYC).", "vibrations by B3LYP-D4 in C-PCM water, in PySCF (16 atoms): 391 s on 16 vCPUs (AMD EPYC).", "relaxation of the lowest candidates by B3LYP-D4 in C-PCM water, in PySCF, 7 runs (2 to 12 atoms): 12 to 157 s each on 4 vCPUs (AMD EPYC, Intel Xeon).", "vibrations by B3LYP-D4 in C-PCM water, in PySCF, 6 runs (2 to 12 atoms): 7 to 189 s each on 4 vCPUs (AMD EPYC, Intel Xeon).", "def2-TZVPD single points in PySCF, in four functionals in SMD water, and in ωB97M-V also in C-PCM and a vacuum, 6 runs (2 to 16 atoms): 11 to 517 s each on 4 vCPUs (AMD EPYC, Intel Xeon).", "search by a learned potential (OrbMol-v2) plus a model of solvation, 2 runs (2 to 7 atoms): 11 to 201 s each on 4 vCPUs (AMD EPYC)."]}